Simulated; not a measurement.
{"formula": "Cu2Au6Al", "space_group": "Fmmm", "property": "vacancy", "of": {"defect": "Al vacancy", "charge": 0}, "method": {"name": "r²SCAN supercell, relaxed in a fixed cell", "program": "dft", "known_error": "In 25 pure metals the vacancy's energy was 0.3 eV from the measured one on average and up to 1.1 eV off; no alloy or metallic compound was checked, and of magnetic compounds only two oxides, whose O vacancies were 0.3 and 0.9 eV too high."}, "notes": ["It is in a supercell of 54 atoms that repeats every 9.3 Å.", "In the compound the chemical potential of Al is at most its element's, and wherever it is lower, the vacancy costs less by as much.", "The values leave out spin–orbit coupling."], "caution": "The crystal's structure or ground state is in some doubt; see the notes after the results.", "values": {"formation_energy_with_its_atom_put_in_its_element_eV": 1.39, "the_same_with_no_atom_moved_eV": 1.5, "element_as": "fcc Al (space group Fm-3m)", "change_of_net_moment_muB": 0.0}, "structure": {"cell": {"a": 4.151, "b": 11.223, "c": 12.244}, "sites": [["Cu", "8i", 0, 0, 0.3293], ["Au", "8h", 0, 0.3502, 0], ["Au", "16m", 0, 0.1548, 0.1655], ["Al", "4a", 0, 0, 0]], "relaxed_in": "r²SCAN", "starting_structure": "a guess, made by putting other elements into another crystal's structure, and relaxing or resizing it with learned potentials"}, "ground_state": {"method": "r²SCAN", "program": "dft", "energy_above_hull_meV_per_atom": 0, "magnetic_order": "none"}, "notes_on_the_results": {"notes": ["Relaxing moves the nearest atoms: 8 Au by 0.07 Å inwards on average; 4 Cu by 0.02 Å outwards on average.", "A learned potential (PET-OMat) gave DFT its first guess, and found no other low minimum by pushing the atoms around this vacancy.", "The remaining notes are on the crystal's structure and ground state.", "Learned potentials relaxed some other structures of this formula and put them higher, and DFT didn't calculate them, so one may still be lower."]}, "run_times": {"this_property": ["The learned potential PET-OMat, relaxations of a supercell with a vacancy (53 atoms, 1 defect position): 24 s on 16 vCPUs (AMD EPYC).", "r²SCAN relaxation in a fixed cell, 2 runs (24 k-points, 4 steps): 36 s (53 atoms) and 48 s (54 atoms) on 16 vCPUs (Intel Xeon).", "r²SCAN single point, 5 runs: from 34 s (53 atoms, 24 k-points) to 2.0 min (53 atoms, 175 k-points) on 16 vCPUs, summing to 5.5 min.", "r²SCAN single point (9 atoms, 144 k-points): 55 s on 4 vCPUs (Intel Xeon).", "Together these used 2.0 vCPU-hours.", "Its runs, timed or not, include those on the perfect crystal, but not any shared ones behind its element's energy."]}}